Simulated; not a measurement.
{"material": "C2/m NbSb₂(10-1) on P6₃/mmc Nb₂GaC(0001)", "family": "joints between two conductors", "design": {"substrate": "Nb2GaC", "film": "NbSb2", "fit": 1}, "method": "One abrupt interface between two stoichiometric slabs in vacuum, at 0 K, with the film strained to the substrate. Indices are on the axes of each space group's standard setting. Each crystal was relaxed beforehand in r²SCAN+rVV10 in VASP. The learned potential PET-MAD ranked its faces and endings, and with D3 chose the arrangement, and but for magnetic metals and some other magnets set the film's thinning and inner displacements and each slab's far face, which DFT holds as they are. r²SCAN+rVV10 in our DFT code (PAW, 480 eV, dipole correction) relaxed up to 6 Å on each side of the interface, and the same atoms of each slab alone, for up to three pairs of endings. The values are those of the pair with the highest work of separation less the cost of its two cuts, which is the potential's less what the bare slabs gain in DFT.", "check_against_measurements": {"summary": "The works were compared with published values for 30 pairs. The 6 pairs of solid elements, whose values rest on estimated surface energies, were 0.27 J/m² off (root mean square), but the 24 of a metal on a carbide, nitride or boride, mostly measured as liquid drops and then raised by 28% (the median by which the solid metals' calculated surface energies exceed their liquids' measured surface tensions), were 1.3 J/m² too high on average, and their differences hardly beat predicting none (1.15 against 1.26 J/m²). The work functions of 41 faces, nearly all of elements, were 0.31 eV off, and 0.11 eV too low on average. Works between other compounds, and the distance, are unchecked. About a fifth of the library was added after this comparison: most of its magnets, ordered alloys and semimetals, every crystal of over 24 atoms, and those with Pr, Nd or a noble gas.", "properties": {"work of separation": {"bar": "missed, with an error in a change of 1.18 J/m², against a bar of 0.45 and 1.44 for predicting no change", "least_change_taken_as_resolved": "1.45 J/m²"}, "contact potential": {"bar": "missed, with an error in a change of 0.41 eV, against a bar of 0.30 and 0.82 for predicting no change", "least_change_taken_as_resolved": "0.45 eV"}}}, "warnings": ["Nothing tests how far the two crystals would react in time, or whether this interface could be grown. Other faces, endings or oxygen contents can give very different values."], "caution": "Some of these results are doubtful; see the notes after them.", "substrate": {"formula": "Nb2GaC", "space_group": "P6_3/mmc", "lattice_lengths_A": [3.126, 3.126, 13.54], "face": "(0001)", "cells_in_the_ending": 1, "outer_planes_before_relaxing": "Nb, C at 1.2 Å, Nb at 2.5 Å", "on_the_relaxed_bare_face": "each element's outermost atom lies at a depth of 0.0 Å for Nb, 1.1 Å for C and 4.6 Å for Ga", "bare_work_function_eV": 4.77}, "film": {"formula": "NbSb2", "space_group": "C2/m", "lattice_lengths_A": [10.262, 3.658, 8.371], "face": "(10-1)", "cells_in_the_ending": 1, "outer_planes_before_relaxing": "Sb, Sb at 0.7 Å, Nb at 1.3 Å, Nb at 1.9 Å", "on_the_relaxed_bare_face": "each element's outermost atom lies at a depth of 0.0 Å for Sb and 1.3 Å for Nb", "note": "The lattice lengths are the unstrained crystal's, and the bare levels the strained film's.", "bare_work_function_eV": 4.84}, "fit": "3 cells of NbSb₂(10-1) on 12 of Nb₂GaC(0001), with [101] along [1-210], in 101.6 Å² and 150 atoms; the film is strained by −0.8% and −1.3% in the plane and +0.9% along its normal", "values": {"work_of_separation_J_per_m2": 2.7, "shortest_distance_across_A": 2.64, "contact_potential_eV": 0.08}, "standard_errors": {}, "definitions": {"work_of_separation_J_per_m2": "The energy to part the interface into two relaxed slabs, with the film still strained.", "shortest_distance_across_A": "The shortest distance between an atom of the substrate and one of the film.", "contact_potential_eV": "The film's work function less the substrate's, on the bare faces that join."}, "search": ["the learned potential PET-MAD, with D3's dispersion, relaxed 32 placings of 2 pairs of endings, and has a work of separation of 3.08 J/m² for this one", "Nb₂GaC ends, before relaxing and in one cell of its face, in Nb, C at 1.2 Å, Nb at 2.5 Å", "NbSb₂ ends, before relaxing and in one cell of its face, in Sb, Sb at 0.7 Å, Nb at 1.3 Å, Nb at 1.9 Å"], "other_endings": [], "bonding": "shortest distance across 2.64 Å (Sb–Nb, the film's atom first); contacts within 1.17 times their covalent radii and 0.7 Å of both atoms' shortest: Sb–Nb 17.7 per nm² at 2.64–3.26 Å, Nb–Nb 3.0 per nm² at 3.19–3.49 Å", "structure": {"cell_A": [[-4.689, -8.122, 0.0], [9.378, -5.415, 0.0], [0.0, 0.0, 38.4]], "symbols": "Ga Nb C Nb Ga Nb C Nb Ga Nb C Nb Ga Nb C Nb Ga Nb C Nb Ga Nb C Nb Ga Nb C Nb Ga Nb C Nb Ga Nb C Nb Ga Nb C Nb Ga Nb C Nb Ga Nb C Nb Ga Nb C Nb Ga Nb C Nb Ga Nb C Nb Ga Nb C Nb Ga Nb C Nb Ga Nb C Nb Ga Nb C Nb Ga Nb C Nb Ga Nb C Nb Ga Nb C Nb Ga Nb C Nb Ga Nb C Nb Sb Sb Nb Nb Sb Sb Sb Sb Nb Nb Sb Sb Sb Sb Nb Nb Sb Sb Sb Sb Nb Nb Sb Sb Sb Sb Nb Nb Sb Sb Sb Sb Nb Nb Sb Sb Sb Sb Nb Nb Sb Sb Sb Sb Nb Nb Sb Sb Sb Sb Nb Nb Sb Sb", "substrate_atoms": 96, "positions_from_the_learned_potential_A": [[-1.56, -6.32, 7.05], [-0.0, -7.22, 9.15], [-1.57, -8.12, 10.37], [-1.57, -6.32, 11.6], [0.0, -7.22, 13.76], [-1.54, -6.33, 15.97], [-1.57, -8.13, 17.23], [0.06, -7.26, 18.39], [6.26, -9.03, 7.05], [-1.57, -4.51, 9.15], [6.25, -10.83, 10.37], [6.25, -9.02, 11.6], [-1.56, -4.51, 13.76], [6.29, -9.04, 15.89], [-3.09, -5.42, 17.17], [-1.54, -4.5, 18.41], [3.13, -9.03, 7.05], [4.69, -9.93, 9.15], [3.12, -10.83, 10.37], [3.12, -9.02, 11.6], [4.69, -9.93, 13.76], [3.12, -9.01, 15.88], [3.16, -10.84, 17.08], [4.72, -9.82, 18.2], [1.57, -6.32, 7.05], [3.12, -7.22, 9.15], [1.56, -8.12, 10.37], [1.56, -6.32, 11.6], [3.13, -7.22, 13.76], [1.56, -6.3, 15.94], [1.59, -8.13, 17.11], [3.16, -7.19, 18.4], [0.0, -3.61, 7.05], [1.56, -4.51, 9.15], [-0.0, -5.42, 10.37], [-0.0, -3.61, 11.6], [1.56, -4.51, 13.76], [0.02, -3.62, 15.95], [0.02, -5.42, 17.22], [1.62, -4.53, 18.43], [7.82, -6.32, 7.05], [-0.0, -1.81, 9.15], [7.81, -8.12, 10.37], [7.81, -6.32, 11.6], [0.0, -1.8, 13.76], [7.82, -6.34, 15.91], [-1.57, -2.72, 17.15], [-0.07, -1.82, 18.4], [4.69, -6.32, 7.05], [6.25, -7.22, 9.15], [4.69, -8.12, 10.37], [4.69, -6.32, 11.6], [6.25, -7.22, 13.76], [4.67, -6.29, 15.87], [4.66, -8.06, 17.03], [6.19, -7.28, 18.31], [3.13, -3.61, 7.05], [4.69, -4.51, 9.15], [3.12, -5.42, 10.37], [3.12, -3.61, 11.6], [4.69, -4.51, 13.76], [3.1, -3.59, 15.93], [3.14, -5.4, 17.13], [4.72, -4.51, 18.29], [1.57, -0.91, 7.05], [3.12, -1.81, 9.15], [1.56, -2.71, 10.37], [1.56, -0.9, 11.6], [-1.56, -9.93, 13.76], [1.55, -0.9, 15.97], [1.54, -2.71, 17.22], [3.1, -1.81, 18.38], [4.69, -11.74, 7.05], [-3.13, -7.22, 9.15], [9.38, -5.42, 10.37], [4.69, -11.73, 11.6], [-3.13, -7.22, 13.76], [4.71, -11.75, 15.92], [9.34, -5.43, 17.17], [-3.19, -7.21, 18.38], [6.26, -3.61, 7.05], [7.81, -4.51, 9.15], [6.25, -5.42, 10.37], [6.25, -3.61, 11.6], [3.13, -12.63, 13.76], [6.25, -3.61, 15.89], [6.24, -5.46, 17.09], [7.76, -4.54, 18.33], [0.0, -9.03, 7.05], [1.56, -9.93, 9.15], [4.69, -2.71, 10.37], [-0.0, -9.02, 11.6], [1.56, -9.93, 13.76], [-0.03, -9.01, 15.93], [4.65, -2.69, 17.15], [1.59, -9.97, 18.25], [0.63, -10.19, 31.35], [3.41, -5.37, 30.88], [2.83, -2.76, 29.9], [2.77, -10.09, 29.36], [2.32, -7.26, 29.03], [0.32, -10.71, 28.04], [2.11, -4.01, 27.42], [0.17, -7.37, 26.71], [2.78, -6.47, 26.12], [4.28, -3.83, 25.47], [-0.9, -9.22, 24.93], [1.83, -4.51, 24.13], [2.14, -7.63, 23.53], [4.74, -2.99, 22.7], [-0.4, -8.3, 22.32], [4.42, -7.61, 21.32], [3.6, -4.93, 20.73], [1.74, -8.42, 20.5], [3.75, -12.0, 31.35], [6.54, -7.17, 30.88], [5.95, -4.57, 29.9], [-3.49, -6.48, 29.36], [5.45, -9.06, 29.03], [3.45, -12.52, 28.04], [5.24, -5.82, 27.42], [3.3, -9.18, 26.71], [5.9, -8.28, 26.12], [7.41, -5.64, 25.53], [2.19, -11.02, 25.0], [4.97, -6.3, 24.11], [5.21, -9.48, 23.46], [7.92, -4.79, 22.89], [2.68, -10.17, 22.39], [7.16, -9.14, 21.3], [7.09, -6.34, 20.68], [4.32, -11.18, 20.41], [-2.5, -8.39, 31.35], [0.28, -3.56, 30.88], [-0.3, -0.96, 29.9], [-0.36, -8.29, 29.36], [-0.8, -5.45, 29.03], [-2.8, -8.91, 28.04], [-1.02, -2.21, 27.42], [-2.95, -5.57, 26.71], [-0.35, -4.67, 26.12], [1.18, -2.05, 25.47], [-4.01, -7.46, 25.02], [-1.3, -2.68, 24.12], [-1.03, -5.79, 23.55], [1.67, -1.24, 22.69], [-3.48, -6.62, 22.43], [1.09, -5.8, 21.51], [0.53, -3.15, 20.77], [-1.55, -6.42, 20.51]], "relaxed_positions_A": [[-1.56, -6.32, 7.05], [-0.0, -7.22, 9.15], [-1.57, -8.12, 10.37], [-1.57, -6.32, 11.6], [0.0, -7.22, 13.76], [-1.54, -6.32, 15.96], [-1.57, -8.13, 17.2], [0.05, -7.24, 18.35], [6.26, -9.03, 7.05], [-1.57, -4.51, 9.15], [6.25, -10.83, 10.37], [6.25, -9.02, 11.6], [-1.56, -4.51, 13.76], [6.29, -9.03, 15.91], [-3.1, -5.42, 17.18], [-1.52, -4.51, 18.44], [3.13, -9.03, 7.05], [4.69, -9.93, 9.15], [3.12, -10.83, 10.37], [3.12, -9.02, 11.6], [4.69, -9.93, 13.76], [3.13, -9.01, 15.89], [3.16, -10.83, 17.13], [4.73, -9.82, 18.24], [1.57, -6.32, 7.05], [3.12, -7.22, 9.15], [1.56, -8.12, 10.37], [1.56, -6.32, 11.6], [3.13, -7.22, 13.76], [1.58, -6.31, 15.94], [1.59, -8.14, 17.12], [3.14, -7.2, 18.42], [0.0, -3.61, 7.05], [1.56, -4.51, 9.15], [-0.0, -5.42, 10.37], [-0.0, -3.61, 11.6], [1.56, -4.51, 13.76], [0.02, -3.61, 15.97], [0.04, -5.42, 17.22], [1.61, -4.51, 18.43], [7.82, -6.32, 7.05], [-0.0, -1.81, 9.15], [7.81, -8.12, 10.37], [7.81, -6.32, 11.6], [0.0, -1.8, 13.76], [7.81, -6.32, 15.93], [-1.56, -2.71, 17.19], [-0.03, -1.81, 18.39], [4.69, -6.32, 7.05], [6.25, -7.22, 9.15], [4.69, -8.12, 10.37], [4.69, -6.32, 11.6], [6.25, -7.22, 13.76], [4.68, -6.3, 15.9], [4.66, -8.07, 17.06], [6.17, -7.28, 18.32], [3.13, -3.61, 7.05], [4.69, -4.51, 9.15], [3.12, -5.42, 10.37], [3.12, -3.61, 11.6], [4.69, -4.51, 13.76], [3.12, -3.6, 15.94], [3.14, -5.41, 17.16], [4.71, -4.5, 18.3], [1.57, -0.91, 7.05], [3.12, -1.81, 9.15], [1.56, -2.71, 10.37], [1.56, -0.9, 11.6], [-1.56, -9.93, 13.76], [1.56, -0.9, 15.97], [1.57, -2.7, 17.21], [3.12, -1.8, 18.37], [4.69, -11.74, 7.05], [-3.13, -7.22, 9.15], [9.38, -5.42, 10.37], [4.69, -11.73, 11.6], [-3.13, -7.22, 13.76], [4.7, -11.74, 15.92], [9.34, -5.41, 17.17], [-3.16, -7.21, 18.36], [6.26, -3.61, 7.05], [7.81, -4.51, 9.15], [6.25, -5.42, 10.37], [6.25, -3.61, 11.6], [3.13, -12.63, 13.76], [6.27, -3.61, 15.91], [6.25, -5.45, 17.14], [7.79, -4.54, 18.35], [0.0, -9.03, 7.05], [1.56, -9.93, 9.15], [4.69, -2.71, 10.37], [-0.0, -9.02, 11.6], [1.56, -9.93, 13.76], [-0.01, -9.03, 15.93], [4.67, -2.7, 17.16], [1.58, -9.96, 18.27], [0.59, -10.25, 31.48], [3.37, -5.43, 31.01], [2.79, -2.82, 30.03], [2.73, -10.15, 29.49], [2.28, -7.31, 29.16], [0.28, -10.77, 28.17], [2.07, -4.07, 27.55], [0.14, -7.43, 26.84], [2.74, -6.53, 26.25], [4.24, -3.9, 25.58], [-0.95, -9.3, 25.03], [1.78, -4.58, 24.24], [2.07, -7.72, 23.64], [4.67, -3.08, 22.76], [-0.44, -8.38, 22.41], [4.34, -7.79, 21.48], [3.61, -5.1, 20.76], [1.69, -8.43, 20.55], [3.71, -12.05, 31.48], [6.5, -7.23, 31.01], [5.91, -4.63, 30.03], [-3.53, -6.54, 29.49], [5.41, -9.12, 29.16], [3.41, -12.58, 28.17], [5.2, -5.87, 27.55], [3.26, -9.23, 26.84], [5.86, -8.34, 26.25], [7.37, -5.71, 25.63], [2.14, -11.09, 25.08], [4.92, -6.39, 24.23], [5.13, -9.58, 23.65], [7.88, -4.86, 22.97], [2.62, -10.23, 22.46], [7.01, -9.28, 21.45], [7.21, -6.37, 20.66], [4.38, -11.15, 20.5], [-2.54, -8.44, 31.48], [0.24, -3.62, 31.01], [-0.34, -1.02, 30.03], [-0.4, -8.35, 29.49], [-0.84, -5.51, 29.16], [-2.84, -8.97, 28.17], [-1.06, -2.26, 27.55], [-2.99, -5.62, 26.84], [-0.39, -4.73, 26.25], [1.13, -2.12, 25.58], [-4.05, -7.53, 25.11], [-1.37, -2.77, 24.23], [-1.05, -5.88, 23.66], [1.6, -1.31, 22.75], [-3.5, -6.64, 22.54], [1.05, -5.86, 21.6], [0.39, -3.24, 20.75], [-1.57, -6.5, 20.56]], "largest_force_eV_per_A": 0.067}, "notes_on_the_results": {"warnings": ["NbSb₂ has few states at its Fermi level, which its faces, strain or doping can therefore move, and it's calculated without spin–orbit coupling."]}, "run_times": ["structure search with the learned potential PET-MAD and D3 (150 atoms): 287 s on 16 vCPUs (AMD EPYC).", "r²SCAN+rVV10 relaxation of a slab in our DFT code, 3 runs (54 to 150 atoms): 63 to 572 s each on 16 vCPUs (AMD EPYC).", "r²SCAN+rVV10 single point of a slab in our DFT code, 2 runs (96 to 150 atoms): 46 to 597 s each on 60 vCPUs (AMD EPYC, Intel Xeon).", "r²SCAN+rVV10 single point of a slab in our DFT code (54 atoms): 58 s on 16 vCPUs (AMD EPYC)."]}